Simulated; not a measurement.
{"formula": "Cr4AlB6", "space_group": "Cmmm", "property": "plasma frequency and Fermi velocity", "method": {"name": "r²SCAN", "program": "The DFT code and BoltzTraP2 26.3.1", "known_error": "In our tests on 28 metals, its plasma frequencies missed the measured ones by 13% in the median and were mostly too high, most of all in the magnets Fe and FeSn, at 1.7 and 2.6 times the measured."}, "notes": ["BoltzTraP2 interpolated the bands from 1116 irreducible k-points. The sums over the Fermi surface are at 300 K, without spin–orbit coupling. The plasma frequency is Drude's, unscreened. All electrons are taken to have one mean free path λ, which isn't calculated. Correlations that make electrons heavier are left out.", "These are the figures of the magnetic order that is given, and can change much with that order.", "The remaining notes are on the crystal's structure and ground state.", "r²SCAN can give a metal moments that are too large, or that the real one lacks, and can choose the wrong order."], "structure": {"cell": {"a": 2.948, "b": 21.14, "c": 2.996}, "sites": [["Cr", "4i", 0, 0.0764, 0], ["Cr", "4i", 0, 0.3123, 0], ["Al", "2c", 0.5, 0, 0.5], ["B", "4j", 0, 0.1483, 0.5], ["B", "4j", 0, 0.2297, 0.5], ["B", "4j", 0, 0.3951, 0.5]], "relaxed_in": "r²SCAN", "starting_structure": "a calculated one from the Materials Cloud three-dimensional crystals database, as copied in the data set Massive Atomic Diversity"}, "values": {"plasma_frequency_eV": 2.73, "rms_fermi_velocity_1e5_m_per_s": 3.0, "resistivity_times_mean_free_path_1e-16_ohm_m2": 21.3, "lowest_plasma_frequency_eV": 1.21, "highest_plasma_frequency_eV": 3.41, "resistivity_times_mean_free_path_along_best_axis_1e-16_ohm_m2": 14.1, "resistivity_times_mean_free_path_along_worst_axis_1e-16_ohm_m2": 96.9, "spin_polarisation_of_current_percent": 33}, "ground_state": {"method": "r²SCAN", "program": "dft", "energy_above_hull_meV_per_atom": 0, "magnetic_order": "ferrimagnetic"}, "notes_on_the_results": {"notes": ["The plasma frequency is 3.41 eV along c, 3.04 along a and 1.21 along b, with a root mean square of 2.73.", "The resistivity times λ is 14.1 × 10⁻¹⁶ Ω m² along c, 16.7 along a and 96.9 along b, with a harmonic mean of 21.3.", "The mean plasma frequency is 2.22 eV for the majority spin and 1.58 eV for the minority spin, which add in squares. In these sums the two spins have 0.20 and 0.07 states per eV and atom, with root-mean-square velocities of 2.86 and 3.36 × 10⁵ m/s. With one relaxation time, the current's spin polarisation is 33%, in favour of the majority spin."]}, "run_times": {"this_property": ["r²SCAN single point with band energies, 6 runs (11 atoms, 1,040 k-points, spin-polarised): from 21 s (bands at 320 k-points) to 42 s (bands at 558 k-points) on 16 vCPUs, summing to 3.0 min.", "BoltzTraP2, band interpolation and Boltzmann transport, 3 runs (11 atoms, 12 bands): from 5 s (179 irreducible k-points) to 12 s (1,116 irreducible k-points) on 4 vCPUs (AMD EPYC), summing to 23 s.", "Together these used 50 vCPU-minutes."]}}